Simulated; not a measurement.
{"formula": "Sr2TmSbO6", "space_group": "P2_1/c", "property": "surface energy and band edges", "of": {"face": "(0 0 1)", "terminations": ["O, with 2 Sr at 0.10 Å beneath it as cut", "2 O, with TmSb at 0.30 Å beneath it as cut"]}, "method": {"name": "r²SCAN on a slab, with HSE06 for the band edges that are marked so", "program": "our DFT code", "known_error": "In our tests on ten faces, ionisation energies were on average 0.4 eV off in HSE06 and 0.8 in r²SCAN, and up to 1.1 and 1.7 too low (MgO), and seven faces' affinities 0.3 and 0.4 eV off on average, and up to 0.9 and 1.2; the surface energy is untested."}, "notes": ["The band edges are the crystal's own, and leave out the face's states in the gap, which either side may hold.", "The cut breaks 17.8 Sr–O (2.56 to 2.91 Å), 3.0 Sb–O (1.99 Å) and 3.0 Tm–O (2.19 Å) bonds per nm², for the two new faces together.", "The slab's two sides differ, so its energy and stress are their means, and any pair of numbers is in the order of the terminations.", "The band edges leave out the 4f levels of Tm, which may really lie in the gap and set the ionisation energy or the affinity.", "The slab is bare and stoichiometric. A learned potential (PET-OMat) chose its cut and starting positions, from which r²SCAN relaxed it, with its middle held. A reconstruction may have been missed.", "The values leave out spin–orbit coupling.", "The remaining notes are on the crystal's structure and ground state.", "Tm is calculated as trivalent, with its 4f electrons held in the core, so their moment and levels are left out. Its PAW file is pslibrary's, regenerated with an added f projector that was set by agreement with VASP.", "Tm's empty 4f level may really lie below the conduction band, and narrow the gap.", "The gap in r²SCAN is usually too narrow, unless a real 4f level lies inside it.", "The ground state's values with spin–orbit coupling are our DFT code's without it, plus the changes that VASP finds in r²SCAN, since our DFT code can't add it with our PAW files that hold 4f electrons in the core."], "caution": "Some of these results are doubtful; see the notes after them.", "structure": {"cell": {"a": 5.784, "b": 5.813, "c": 10.011, "beta": 125.12}, "sites": [["Sr", "4e", 0.2569, 0.0285, 0.7505], ["Tm", "2a", 0, 0, 0], ["Sb", "2d", 0.5, 0, 0.5], ["O", "4e", 0.1926, 0.016, 0.2626], ["O", "4e", 0.2664, 0.7059, 0.0363], ["O", "4e", 0.3343, 0.2286, 0.0377]], "relaxed_in": "r²SCAN", "starting_structure": "a calculated one from the Open Quantum Materials Database", "slab": {"atoms": 60, "thickness_A": 24.6, "surface_cell": {"a": 5.78, "b": 5.81, "gamma": 90.0}}}, "values": {"mean_surface_energy_J_per_m2": 1.28, "ionisation_energy_eV": [4.62, 5.93], "electron_affinity_eV": [-0.08, 1.24], "ionisation_energy_hse06_eV": [5.35, 6.62], "electron_affinity_hse06_eV": [-0.34, 0.93], "filled_surface_states_above_valence_top_eV": 0.64, "empty_surface_states_below_conduction_bottom_eV": 1.46, "mean_tensile_surface_stress_averaged_over_directions_N_per_m": 1.3, "outer_atoms_move_out_from_slab_middle_A": [{"O": -0.02}, {"O": -0.1}]}, "ground_state": {"method": "r²SCAN", "program": "our DFT code", "energy_above_hull_meV_per_atom": 0, "magnetic_order_without_4f_moments": "none"}, "notes_on_the_results": {"notes": ["The lowest of the face's empty states lies only 1.39 eV under the lower of the two vacuum levels. If it's on that side, it may reach well outside the face.", "The remaining notes are on the crystal's structure and ground state.", "Learned potentials relaxed some other structures of this formula and put them higher, and DFT didn't calculate them, so one may still be lower."]}, "run_times": {"this_property": ["The learned potential PET-OMat, first guess at the structure, which DFT may not use (20 atoms): 9 s on 4 vCPUs (Intel Xeon).", "The learned potential PET-OMat, screening and relaxations of candidate slabs, 3 runs (at most 128 atoms): from 97 s (1 face) to 8.9 min (14 faces) on 16 vCPUs (AMD EPYC), summing to 12 min.", "Our DFT code, r²SCAN single point, 8 runs (cell with vacuum): from 22 s (40 atoms, 9 k-points) to 54 s (60 atoms, 12 k-points) on 16 vCPUs, summing to 4.9 min.", "Our DFT code, r²SCAN single point, 5 runs: from 23 s (20 atoms, 48 k-points) to 78 s (40 atoms, 6 k-points, cell with vacuum) on 4 vCPUs (Intel Xeon), summing to 4.0 min.", "Our DFT code, r²SCAN relaxation in a fixed cell, 6 runs (cell with vacuum): from 27 s (40 atoms, 6 k-points, 7 steps) to 78 s (60 atoms, 9 k-points, 6 steps) on 16 vCPUs (Intel Xeon), summing to 4.6 min.", "Our DFT code, r²SCAN single point with band energies, 3 runs (60 atoms, cell with vacuum): from 3.2 min (12 k-points, bands at 29 k-points) to 6.6 min (16 k-points, bands at 38 k-points) on 16 vCPUs (Intel Xeon), summing to 14 min.", "Our DFT code, r²SCAN single point with band energies, 2 runs (20 atoms, 24 k-points, bands at 1 k-point): 16 to 17 s each on 4 vCPUs (Intel Xeon).", "Our DFT code, HSE06 single point with band energies (20 atoms, 24 k-points, bands at 3 k-points): 73 s on 16 vCPUs (Intel Xeon).", "Our DFT code, HSE06 single point, 3 runs (40 atoms, cell with vacuum): from 11 min to 15 min (both of those: 6 k-points) on 16 vCPUs (Intel Xeon), summing to 38 min.", "Together these used 20 vCPU-hours.", "These runs were for 3 cuts of its faces together."]}}